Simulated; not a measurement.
{"formula": "La4YGa5", "space_group": "P4/mmm", "property": "Bader charges", "method": {"name": "r²SCAN, with Bader's analysis of the density", "program": "our DFT code", "known_error": "In our tests on over 100 crystals, our DFT code's and VASP's mean charges of an element differed by 0.01 e in the median, and by about 0.3 e at most, in perchlorates, where our DFT code's match a calculation with all the electrons."}, "notes": ["Sites are numbered by element in the order of the structure's list, and are given only where an element's atoms differ by 0.05 e or more.", "A Bader charge is not an oxidation state: in a salt it's usually smaller, and in an alloy it also counts how the atoms share the space.", "Our own script averages the atoms' charges, and gives any maximum of the density on a bond between two like atoms of a non-metal or metalloid to those atoms.", "Electrons between the atoms, as in an electride, count as an atom's unless the density has a maximum there."], "structure": {"cell": {"a": 3.719, "c": 18.765}, "sites": [["La", "2g", 0, 0, 0.1928], ["La", "2g", 0, 0, 0.3978], ["Y", "1a", 0, 0, 0], ["Ga", "1d", 0.5, 0.5, 0.5], ["Ga", "2h", 0.5, 0.5, 0.086], ["Ga", "2h", 0.5, 0.5, 0.295]], "relaxed_in": "r²SCAN", "starting_structure": "a calculated one from the Alexandria database"}, "values": {"mean_charges_e": {"La": 1.19, "Y": 1.48, "Ga": -1.25}, "charges_of_unlike_sites_e": {"Ga1": -1.2, "Ga2": -1.31, "Ga3": -1.22}, "mean_basin_volumes_Å3": {"La": 24.7, "Y": 17.3, "Ga": 28.7}}, "ground_state": {"method": "r²SCAN", "program": "our DFT code", "energy_above_hull_meV_per_atom": 74, "magnetic_order": "none"}, "run_times": {"this_property": ["Our DFT code, r²SCAN single point with Bader charges (10 atoms, 507 k-points): 30 s on 4 vCPUs (AMD EPYC)."]}}